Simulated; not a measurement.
{"step": "SiBr2Cl* → SiBr2* + Cl*", "face": "C49-TiSi₂(021)", "about": "Part of a network of reactions for the thermal atomic layer deposition of TiSi2 on itself. The slab was cut from the crystal at rev-vdW-DF2's lattice (a = 3.537, b = 13.585, c = 3.572 Å), and is 8.6 Å thick, with its lowest 56% of atoms held and Si outermost. In rev-vdW-DF2 it had the lowest surface energy, by only 0.1%, of 34 endings of 9 low-index faces that aren't polar, each in its smallest cell, at chemical potentials midway between those of the film's equilibria with its two neighbouring solids. In rev-vdW-DF2's tests of this slab with Cl, CO and an adatom, a finer k-mesh than the energies' moved an energy of adsorption by up to 0.010 eV (0.7%), a wider cell (where the site was the same) by 0.01 eV (0.8%), and more held layers by 0.04 eV (3.3%), where the percentages are of those energies' mean size. By rev-vdW-DF2's static energies this ending would take up more Si even at the film's Si-poor limit, so a lone fragment here binds to a face that would probably be partly covered. The solid TiSi2 of a cycle's reactions is the usual form, against which this one's static energy is -0.015 eV an atom in rev-vdW-DF2. The film is taken to be this form of the crystal, though it may grow in another, or be amorphous.", "method": "Plane-wave PAW DFT in our DFT code. rev-vdW-DF2 made the structures and vibrations, from starts that learned potentials proposed, and r²SCAN+rVV10, optB88-vdW and RPBE are single points on those structures. optB88-vdW is close kin to rev-vdW-DF2, so their agreement shows little, and RPBE has no dispersion, so it binds large fragments too weakly. A star marks what is adsorbed. Each fragment is alone in its cell on a clean face, where a film that grows is crowded and rough. Energies are electronic, with no zero-point energy unless they say so. The slab is Ti30Si60, with its lowest 50 atoms held, in a cell of 1.36 nm² by 25 Å, with a dipole correction. Its k-mesh is 2×2 shifted for structures and 3×3 for energies, which are extrapolated from a Gaussian smearing of 0.2 eV. Each energy had a search for lower electronic states. rev-vdW-DF2's also tested for a magnet, and the other methods have spin only where it found one. Wavenumbers are with the slab held still, so by the reduced mass the stretch of a bond to one of its atoms is too low, by up to about half where that atom is much the lighter. Reactants and products are each at their lowest found, and apart, from runs that aren't among those timed here. Atoms count as bonded within 1.22 times the sum of their covalent radii plus 0.1 Å, and hollows of different stacking aren't told apart.", "search": "The learned potential PET-MAD began 18 scans and 40 guesses with the bonds half made, and refined the lowest, which it also tried at 24 other places. Another learned potential climbed from 32 copies of the lowest tops. DFT tried 2 of the lowest paths, and a lower one may exist. Moves between sites and conformers are taken to be faster than the step. One calculator jumped between all these structures, which is the likely cause of any warning on its trajectory's energy.", "known_errors": ["Against 15 barriers of small molecules on Ru, Rh, Ir and NiAl, derived from measurements (three are those of functionals that match molecular beams, one of them RPBE), the mean absolute error was 0.41 eV (46% of the mean size) in rev-vdW-DF2, 0.50 (55%) in r²SCAN+rVV10, 0.35 (39%) in optB88-vdW and 0.16 (18%) in RPBE. On average rev-vdW-DF2 put the 7 from the gas 0.56 eV (77%) too low, the 5 splittings on the surface 0.29 eV (31%) too low and the 3 recombinations 0.28 eV (22%) too high. In rev-vdW-DF2, 29 differences between them of over 0.2 eV (0.87 on average) were 58% off, and 86% had the right sign. So rev-vdW-DF2 missed our pass mark (0.2 eV and 25%, with differences under 50% off and 85% right in sign). RPBE met it. Trends between faces are barely tested. No measured case had a halogen, a precursor or a large ligand, or was on Mo or a silicide.", "A random 162 steps were searched again on PET-MAD alone, about three times as hard and from another seed. In rev-vdW-DF2 its top was over 0.1 eV lower (about 14% of a typical barrier) in 24, and that much higher in 11. Only 10 of the lower ones were converged saddles that lead to the products, and those were at most 0.5 eV lower.", "As a test of the program alone, VASP made r²SCAN+rVV10 single points on the same structures for 1099 steps of smaller fragments without spin. Its barriers differed from our DFT code's by a mean 0.004 eV (0.6% of their mean size), and by at most 0.03."], "outcome": "The top is a saddle that was converged on DFT's forces, with a negative curvature along its mode. DFT relaxations from its two sides gave the structures before and after it. Those could stop at 0.05 eV/Å, so either may be a shelf and no true minimum.", "top_above_the_reactants_eV": {"rev-vdW-DF2": 0.32, "r²SCAN+rVV10": 0.54, "optB88-vdW": 0.42, "RPBE": 0.61, "range": "0.29 eV, 61% of their mean size (0.22 eV without RPBE)"}, "reaction_energy_eV": {"rev-vdW-DF2": -0.66, "r²SCAN+rVV10": -0.71, "optB88-vdW": -0.55, "RPBE": -0.54, "range": "0.17 eV, 28% of their mean size (0.16 eV without RPBE)", "signs": "agree"}, "rates": {"about": "By transition-state theory, at kT/h over the highest in free energy of the top and the two sides, with no tunnelling, diffusion or count of equivalent paths. Where two fragments meet, a constant is per site, and is to be multiplied by both coverages. The adsorbate's atoms vibrate harmonically on a rigid slab, with imaginary modes and those under 50 cm⁻¹ raised to that, which understates the entropy of what is loosely bound.", "°C": [200, 300, 400], "forward": {"rev-vdW-DF2_zero_point_change_to_the_top_eV": -0.03, "rev-vdW-DF2_prefactor_over_the_top_at_300_°C_per_s": "2.0e+12", "log10_rate_constant_per_s": {"rev-vdW-DF2": [9.1, 9.7, 10.1], "r²SCAN+rVV10": [6.8, 7.8, 8.5], "optB88-vdW": [8.1, 8.8, 9.4], "RPBE": [6.1, 7.2, 8.0], "range": [3.0, 2.5, 2.1], "range_without_RPBE": [2.3, 1.9, 1.6]}}, "backward": {"rev-vdW-DF2_zero_point_change_to_the_top_eV": -0.02, "rev-vdW-DF2_prefactor_over_the_top_at_300_°C_per_s": "3.6e+12", "log10_rate_constant_per_s": {"rev-vdW-DF2": [2.3, 4.1, 5.4], "r²SCAN+rVV10": [-0.6, 1.7, 3.3], "optB88-vdW": [2.3, 4.1, 5.4], "RPBE": [0.6, 2.7, 4.2], "range": [2.9, 2.4, 2.1], "range_without_RPBE": [2.9, 2.4, 2.1]}}}, "in_rev-vdW-DF2": {"apart": {"SiBr2Cl*": "Si to 1 Si", "SiBr2*": "Si to 2 Si", "Cl*": "Cl to 1 Si and 1 Ti"}, "along_the_path": {"before": {"eV_against_the_top_on_the_structures_mesh": -0.1, "parting_Cl1–Si2_Å": 2.28, "bonded": "Cl to 1 Ti; Si to 2 Si; Br to 1 Ti"}, "top": {"eV_against_the_top_on_the_structures_mesh": 0.0, "parting_Cl1–Si2_Å": 2.88, "bonded": "Cl to 1 Ti; Si to 2 Si; Br to 1 Ti"}, "after": {"eV_against_the_top_on_the_structures_mesh": 0.0, "parting_Cl1–Si2_Å": 3.12, "bonded": "Cl to 1 Ti; Si to 2 Si; Br to 1 Ti"}}, "at_the_top": {"bonds_to_the_slab_Å": {"Cl1–Ti(s)": [2.49], "Si2–Si(s)": [2.36, 2.42], "Br4–Ti(s)": [2.91]}, "own_bonds_Å": {"Si2–Br3": 2.25, "Si2–Br4": 2.4}, "bader_charge_e": -0.75, "bader_charges_e": {"Cl1": -0.63, "Si2": 1.06, "Br3": -0.62, "Br4": -0.57}, "work_function_eV": {"clean": 4.95, "with_it": 5.21}, "d_band_centre_of_the_bonded_atoms_when_clean_eV": 1.01, "largest_move_of_a_slab_atom_Å": 0.3, "wavenumbers_cm-1": "11 42 49 71 87 93 105 131 189 244 298 410", "structure_Å": "Cl1 0.00 0.00 1.55; Si2 0.46 -2.82 1.24; Br3 -0.47 -3.68 3.10; Br4 2.69 -2.29 1.96; Ti(s) 0.53 0.15 -0.87; Si(s) 1.32 -4.30 -0.39; Si(s) -1.19 -2.02 -0.34; Ti(s) 3.18 -2.16 -0.91"}}, "doubts": ["Some of these results are doubtful; see the notes after them."], "notes_on_the_results": {"doubts": ["On a rigid slab the saddle has no imaginary mode, so its lowest one is left out of the rates."]}, "run_times": ["a search for a fragment's poses with the learned potential PET-MAD (94 atoms): 434 s on 16 vCPUs (AMD EPYC).", "a search for a step's saddles with the learned potential PET-MAD (94 atoms): 1,730 s on 16 vCPUs (Intel Xeon).", "rev-vdW-DF2 search for a saddle and its ends in our DFT code, with the learned potential PET-MAD choosing the steps, 2 runs (94 atoms): 321 to 698 s each on 16 vCPUs (AMD EPYC, Intel Xeon).", "rev-vdW-DF2 relaxation of a slab in our DFT code (90 atoms): 52 s on 16 vCPUs (Intel Xeon).", "rev-vdW-DF2 single point on a slab in our DFT code, with a search for lower electronic states, 3 runs (90 to 94 atoms): 31 to 283 s each on 16 vCPUs (AMD EPYC, Intel Xeon).", "r²SCAN+rVV10 single point on a slab in our DFT code, with a search for lower electronic states, 2 runs (90 to 94 atoms): 119 to 188 s each on 16 vCPUs (AMD EPYC, Intel Xeon).", "optB88-vdW single point on a slab in our DFT code, with a search for lower electronic states, 2 runs (90 to 94 atoms): 33 to 49 s each on 16 vCPUs (AMD EPYC).", "RPBE single point on a slab in our DFT code, with a search for lower electronic states, 2 runs (90 to 94 atoms): 37 to 44 s each on 16 vCPUs (AMD EPYC).", "searches for saddles and their ends with a learned potential, and not DFT (94 atoms): 17 s on one shared H100.", "rev-vdW-DF2 force constants of an adsorbate by finite differences in our DFT code (94 atoms): 520 s on 16 vCPUs (Intel Xeon)."]}